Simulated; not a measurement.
{"formula": "Mg13Ga16", "space_group": "I-43m", "property": "relaxed structure and formation energy", "method": {"name": "r²SCAN", "program": "dft", "known_error": "On alloys and other crystals with few anions or none in our tests, it missed measured formation enthalpies by 0.05 eV per atom and volumes by 1.5% on average. Its competing phases and elements may have used any of our builds. Put on one zero, their energies agreed within 0.13 meV per atom in nine of ten, but about one magnetic run in fifty ended in another state."}, "notes": ["A learned potential took the relaxation's first steps, and DFT finished it. No distortion of lower symmetry was looked for, except any that an order of spins or orbitals brings, so the crystal may be unstable against one.", "The hull is built from a list of measured and predicted phases of these elements, in the same method. Most of those were relaxed by a learned potential and then loosely by DFT, which in a few left the potential's cell as it was.", "The states at the Fermi level are averaged over about 0.1 eV.", "A label such as Mg1 counts that element's sites, in the structure's order.", "The formation energy is relative to hcp Mg and α-Ga.", "Our list of phases has no other structure of this formula, so none was compared."], "values": {"formation_energy_eV_per_atom": -0.081, "energy_above_hull_meV_per_atom": 85, "cohesive_energy_eV_per_atom": 2.41, "band_gap_eV": 0.0, "states_at_fermi_level_per_eV_per_atom": 0.38, "unenhanced_sommerfeld_coefficient_mJ_per_K2_per_mol_of_atoms": 0.89, "density_g_per_cm3": 4.34, "volume_Å3_per_atom": 18.88, "magnetic_order": "none", "dimensions_of_bonding": 3, "is_polar": false, "nearest_neighbours_Å": {"Ga–Ga": 2.64, "Mg–Ga": 2.88}, "neighbours": {"Mg1": "16 Ga (4 at 2.89 and 12 at 3.17 Å)", "Mg2": "6 Ga at 2.88 to 3.00 Å and 6 Mg (4 at 3.14 and 2 at 3.16 Å)", "Ga1": "4 Mg (1 at 2.89 and 3 at 2.93 Å) and 6 Ga at 2.96 Å", "Ga2": "5 Ga (1 at 2.64, 2 at 2.75 and 2 at 2.96 Å) and 6 Mg at 2.88 to 3.17 Å"}, "lowest_mixture_of_other_formulas": [{"formula": "MgGa", "space_group": "Cmcm", "share_of_atoms": 0.69, "formation_energy_eV_per_atom": -0.173, "structure_is_by_analogy": true}, {"formula": "MgGa2", "space_group": "P6_3/mmc", "share_of_atoms": 0.31, "formation_energy_eV_per_atom": -0.149, "structure_is_from": "the Materials Project"}], "energy_above_that_mixture_meV_per_atom": 85}, "structure": {"cell": {"a": 10.307}, "sites": [["Mg", "2a", 0, 0, 0], ["Mg", "24g", 0.1431, 0.1431, 0.4443], ["Ga", "8c", 0.1616, 0.1616, 0.1616], ["Ga", "24g", 0.0906, 0.0906, 0.7207]], "relaxed_in": "r²SCAN", "before_relaxation": {"source": "a guess, made by putting other elements into another crystal's structure, and relaxing or resizing it with learned potentials", "space_group": "I-43m", "cell": {"a": 10.298}, "sites": [["Mg", "2a", 0, 0, 0], ["Mg", "24g", 0.1428, 0.1428, 0.4451], ["Ga", "8c", 0.1623, 0.1623, 0.1623], ["Ga", "24g", 0.091, 0.091, 0.7201]]}}, "notes_on_the_results": {"notes": ["The relaxed crystal is itself among the listed phases, one built by analogy with a form of Mg₁₃Al₁₆.", "No moments survive from a start with parallel spins."]}, "run_times": {"relaxation_and_ground_state": ["The learned potential PET-MAD, first guess at the structure, which DFT may not use (29 atoms): 14 s on 4 vCPUs (AMD EPYC).", "r²SCAN single point, 2 runs (29 atoms): 25 s (4×4×4 k-mesh, light settings) and 68 s (3×3×3 k-mesh, spin-polarised) on 4 vCPUs (Intel Xeon).", "r²SCAN single point, 2 runs (29 atoms): 20 s (6×6×6 k-mesh) and 24 s (4×4×4 k-mesh, spin-polarised, light settings) on 16 vCPUs (Intel Xeon).", "r²SCAN relaxation (29 atoms, 5×5×5 k-mesh, 4 steps): 25 s on 16 vCPUs (Intel Xeon).", "r²SCAN single point with band energies (29 atoms, 5×5×5 k-mesh, bands at 29 k-points): 32 s on 16 vCPUs (Intel Xeon).", "Together these used 34 vCPU-minutes."]}}